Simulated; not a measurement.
{"material": "amorphous Y₂Zr₂O₇ on 4H-SiC", "family": "amorphous insulators on GaN and silicon carbide", "design": {"channel": "4H-SiC", "host": "Zr", "guest": "Y", "share": 0.5, "nitrogen": 0}, "what": "one periodic stack of amorphous Y₂Zr₂O₇ and 4H-SiC(0001), with two interfaces", "formula": "Y16Zr16C120H24O68Si120", "method": "Quenched from the melt with the learned potential PET-MAD, and partly relaxed in r²SCAN with the channel's inner planes held. The barriers use this stack's line-up, HSE06 edges for the channel, and dielectric-dependent PBE0 edges for the vibrating glass. The channel is two mirrored halves, whose backs are capped with hydrogen and face each other across a gap.", "check_against_measurements": {"summary": "Barriers for holes were compared with 18 photoemission values from three groups, mostly of simple oxides on GaN. A change of insulator within one group's values was 0.63 eV off, against 1.03 eV for predicting no change, but among the metal oxides alone it was hardly better than predicting no change. Barriers for electrons failed the same check (1.6 eV off, no better than no change), and oxynitrides, the interface's own dipole and the other properties are unchecked.", "properties": {"barrier for holes": {"bar": "missed, with an error in a change of 0.63 eV, where 0.5 was allowed and predicting no change gives 1.03", "least_change_taken_as_resolved": "0.65 eV"}}, "failed": {"barrier for electrons": "an error in a change of 1.63 eV, against a bar of 0.50 and 1.60 for predicting no change"}}, "known_limit": "Against 12 measured cases on GaN and SiC, ten of this method's conduction edges were within about 0.8 eV, as often high as low. MgO's was about 3 eV too low, and that of an oxide of Al and Ti 1.5 eV too high. So a change in the barrier for electrons between insulators was no better than predicting none.", "caveats": ["By our own rule, a cell is partly crystallised if its cations' strongest Bragg peak is over half a perfect crystal's. Glassy ones have 0.15 to 0.4 of it, and some lie between.", "The hybrid's gaps of these glasses can miss those of real films by about 2 eV either way. Silica's is 9.9 eV against a measured 8.9 (Afanas'ev and Stesmans, 2000), and MgO's barriers on GaN are 2.3 eV for holes and 0.1 for electrons, against a measured 1.2 and 2.8 (Supardan and colleagues, 2019)."], "quench_ps": 13.8, "partly_crystallised": false, "strongest_bragg_peak_of_the_cations": 0.468, "barriers_ev": {"electrons": 0.263, "holes": 2.325}, "r2scan_gap_at_one_k_point_ev": 2.323, "largest_force_left_ev_angstrom": 0.05, "structure_from_learned_potential": {"lattice_angstrom": [[9.228, 5.328, 0.0], [-9.228, 5.328, 0.0], [0.0, 0.0, 44.362]], "sites_fractional": [["Si", 0.0037, 0.5023, 0.6188], ["Si", 0.1677, 0.8365, 0.6186], ["Si", 0.0015, 0.0008, 0.6167], ["Si", 0.171, 0.3329, 0.6177], ["Si", 0.3361, 0.6735, 0.6192], ["Si", 0.3363, 0.1708, 0.6172], ["Si", 0.5016, 0.5049, 0.6165], ["Si", 0.6692, 0.8355, 0.6181], ["Si", 0.5055, 0.0026, 0.6171], ["Si", 0.6649, 0.334, 0.6189], ["Si", 0.8327, 0.6681, 0.619], ["Si", 0.8386, 0.1721, 0.6187], ["C", 0.1677, 0.6698, 0.6045], ["C", 0.3356, 0.002, 0.6043], ["C", 0.1692, 0.1676, 0.6028], ["C", 0.3335, 0.5042, 0.6042], ["C", 0.5029, 0.8353, 0.6034], ["C", 0.5018, 0.3362, 0.6032], ["C", 0.6696, 0.67, 0.6033], ["C", 0.835, 0.0036, 0.6042], ["C", 0.6707, 0.1706, 0.6041], ["C", 0.8344, 0.5003, 0.6052], ["C", 0.0008, 0.833, 0.6038], ["C", 0.0045, 0.3367, 0.6041], ["Si", 0.1666, 0.6671, 0.5615], ["Si", 0.3333, 0.0, 0.5613], ["Si", 0.1672, 0.167, 0.5607], ["Si", 0.333, 0.501, 0.5613], ["Si", 0.5004, 0.8333, 0.5611], ["Si", 0.5005, 0.3337, 0.5609], ["Si", 0.6675, 0.6675, 0.561], ["Si", 0.8333, 0.0007, 0.5613], ["Si", 0.6676, 0.1676, 0.5613], ["Si", 0.8334, 0.4999, 0.5618], ["Si", 0.0, 0.8328, 0.5612], ["Si", 0.0007, 0.334, 0.5613], ["C", 0.1667, 0.5, 0.5469], ["C", 0.3333, 0.8333, 0.5469], ["C", 0.1667, 1.0, 0.5469], ["C", 0.3333, 0.3333, 0.5469], ["C", 0.5, 0.6667, 0.5469], ["C", 0.5, 0.1667, 0.5469], ["C", 0.6667, 0.5, 0.5469], ["C", 0.8333, 0.8333, 0.5469], ["C", 0.6667, 1.0, 0.5469], ["C", 0.8333, 0.3333, 0.5469], ["C", 0.0, 0.6667, 0.5469], ["C", 0.0, 0.1667, 0.5469], ["Si", 0.1667, 0.5, 0.5042], ["Si", 0.3333, 0.8333, 0.5042], ["Si", 0.1667, 1.0, 0.5042], ["Si", 0.3333, 0.3333, 0.5042], ["Si", 0.5, 0.6667, 0.5042], ["Si", 0.5, 0.1667, 0.5042], ["Si", 0.6667, 0.5, 0.5042], ["Si", 0.8333, 0.8333, 0.5042], ["Si", 0.6667, 1.0, 0.5042], ["Si", 0.8333, 0.3333, 0.5042], ["Si", 0.0, 0.6667, 0.5042], ["Si", 0.0, 0.1667, 0.5042], ["C", 0.1667, 0.6667, 0.49], ["C", 0.3333, 0.0, 0.49], ["C", 0.1667, 0.1667, 0.49], ["C", 0.3333, 0.5, 0.49], ["C", 0.5, 0.8333, 0.49], ["C", 0.5, 0.3333, 0.49], ["C", 0.6667, 0.6667, 0.49], ["C", 0.8333, 0.0, 0.49], ["C", 0.6667, 0.1667, 0.49], ["C", 0.8333, 0.5, 0.49], ["C", 0.0, 0.8333, 0.49], ["C", 0.0, 0.3333, 0.49], ["Si", 0.1667, 0.6667, 0.4475], ["Si", 0.3333, 0.0, 0.4475], ["Si", 0.1667, 0.1667, 0.4475], ["Si", 0.3333, 0.5, 0.4475], ["Si", 0.5, 0.8333, 0.4475], ["Si", 0.5, 0.3333, 0.4475], ["Si", 0.6667, 0.6667, 0.4475], ["Si", 0.8333, 0.0, 0.4475], ["Si", 0.6667, 0.1667, 0.4475], ["Si", 0.8333, 0.5, 0.4475], ["Si", 0.0, 0.8333, 0.4475], ["Si", 0.0, 0.3333, 0.4475], ["C", 1.0, 0.5, 0.4334], ["C", 0.1667, 0.8333, 0.4334], ["C", 0.0, 0.0, 0.4334], ["C", 0.1667, 0.3333, 0.4334], ["C", 0.3333, 0.6667, 0.4334], ["C", 0.3333, 0.1667, 0.4334], ["C", 0.5, 0.5, 0.4334], ["C", 0.6667, 0.8333, 0.4334], ["C", 0.5, 1.0, 0.4334], ["C", 0.6667, 0.3333, 0.4334], ["C", 0.8333, 0.6667, 0.4334], ["C", 0.8333, 0.1667, 0.4334], ["Si", 1.0, 0.5, 0.3907], ["Si", 0.1667, 0.8333, 0.3907], ["Si", 0.0, 0.0, 0.3907], ["Si", 0.1667, 0.3333, 0.3907], ["Si", 0.3333, 0.6667, 0.3907], ["Si", 0.3333, 0.1667, 0.3907], ["Si", 0.5, 0.5, 0.3907], ["Si", 0.6667, 0.8333, 0.3907], ["Si", 0.5, 1.0, 0.3907], ["Si", 0.6667, 0.3333, 0.3907], ["Si", 0.8333, 0.6667, 0.3907], ["Si", 0.8333, 0.1667, 0.3907], ["C", 0.1667, 0.6667, 0.3765], ["C", 0.3333, 0.0, 0.3765], ["C", 0.1667, 0.1667, 0.3765], ["C", 0.3333, 0.5, 0.3765], ["C", 0.5, 0.8333, 0.3765], ["C", 0.5, 0.3333, 0.3765], ["C", 0.6667, 0.6667, 0.3765], ["C", 0.8333, 0.0, 0.3765], ["C", 0.6667, 0.1667, 0.3765], ["C", 0.8333, 0.5, 0.3765], ["C", 0.0, 0.8333, 0.3765], ["C", 0.0, 0.3333, 0.3765], ["H", 0.1667, 0.6667, 0.3524], ["H", 0.3333, 0.0, 0.3524], ["H", 0.1667, 0.1667, 0.3524], ["H", 0.3333, 0.5, 0.3524], ["H", 0.5, 0.8333, 0.3524], ["H", 0.5, 0.3333, 0.3524], ["H", 0.6667, 0.6667, 0.3524], ["H", 0.8333, 0.0, 0.3524], ["H", 0.6667, 0.1667, 0.3524], ["H", 0.8333, 0.5, 0.3524], ["H", 0.0, 0.8333, 0.3524], ["H", 0.0, 0.3333, 0.3524], ["Si", 0.9901, 0.4959, 1.0], ["Si", 0.165, 0.8303, 0.998], ["Si", 0.0, 0.0018, 0.9996], ["Si", 0.1656, 0.3405, 0.9997], ["Si", 0.3355, 0.6654, 0.0021], ["Si", 0.3316, 0.1643, 0.9999], ["Si", 0.4968, 0.4989, 0.0008], ["Si", 0.6716, 0.8349, 0.0028], ["Si", 0.4969, 0.0001, 0.999], ["Si", 0.6615, 0.3352, 0.0001], ["Si", 0.8332, 0.6684, 0.999], ["Si", 0.8314, 0.1669, 0.9979], ["C", 0.1636, 0.6632, 0.0131], ["C", 0.3303, 0.997, 0.0137], ["C", 0.1659, 0.1698, 0.0128], ["C", 0.3325, 0.4997, 0.0155], ["C", 0.5021, 0.8358, 0.0141], ["C", 0.4959, 0.3317, 0.0147], ["C", 0.6663, 0.6655, 0.0145], ["C", 0.8355, 0.004, 0.0143], ["C", 0.6647, 0.1671, 0.0127], ["C", 0.829, 0.5012, 0.0141], ["C", 0.0005, 0.8344, 0.0132], ["C", 0.9954, 0.3324, 0.0138], ["Si", 0.1657, 0.666, 0.0564], ["Si", 0.3327, 0.9994, 0.0564], ["Si", 0.1665, 0.1673, 0.0562], ["Si", 0.3329, 0.4995, 0.0574], ["Si", 0.5004, 0.8342, 0.057], ["Si", 0.4992, 0.3328, 0.0569], ["Si", 0.6669, 0.6661, 0.057], ["Si", 0.8343, 0.0015, 0.0569], ["Si", 0.6664, 0.1667, 0.0561], ["Si", 0.8326, 0.5004, 0.0567], ["Si", 0.0004, 0.8336, 0.0562], ["Si", 0.9989, 0.3329, 0.0565], ["C", 0.1667, 0.5, 0.0708], ["C", 0.3333, 0.8333, 0.0708], ["C", 0.1667, 1.0, 0.0708], ["C", 0.3333, 0.3333, 0.0708], ["C", 0.5, 0.6667, 0.0708], ["C", 0.5, 0.1667, 0.0708], ["C", 0.6667, 0.5, 0.0708], ["C", 0.8333, 0.8333, 0.0708], ["C", 0.6667, 1.0, 0.0708], ["C", 0.8333, 0.3333, 0.0708], ["C", 0.0, 0.6667, 0.0708], ["C", 0.0, 0.1667, 0.0708], ["Si", 0.1667, 0.5, 0.1135], ["Si", 0.3333, 0.8333, 0.1135], ["Si", 0.1667, 1.0, 0.1135], ["Si", 0.3333, 0.3333, 0.1135], ["Si", 0.5, 0.6667, 0.1135], ["Si", 0.5, 0.1667, 0.1135], ["Si", 0.6667, 0.5, 0.1135], ["Si", 0.8333, 0.8333, 0.1135], ["Si", 0.6667, 1.0, 0.1135], ["Si", 0.8333, 0.3333, 0.1135], ["Si", 0.0, 0.6667, 0.1135], ["Si", 0.0, 0.1667, 0.1135], ["C", 0.1667, 0.6667, 0.1277], ["C", 0.3333, 0.0, 0.1277], ["C", 0.1667, 0.1667, 0.1277], ["C", 0.3333, 0.5, 0.1277], ["C", 0.5, 0.8333, 0.1277], ["C", 0.5, 0.3333, 0.1277], ["C", 0.6667, 0.6667, 0.1277], ["C", 0.8333, 0.0, 0.1277], ["C", 0.6667, 0.1667, 0.1277], ["C", 0.8333, 0.5, 0.1277], ["C", 0.0, 0.8333, 0.1277], ["C", 0.0, 0.3333, 0.1277], ["Si", 0.1667, 0.6667, 0.1703], ["Si", 0.3333, 0.0, 0.1703], ["Si", 0.1667, 0.1667, 0.1703], ["Si", 0.3333, 0.5, 0.1703], ["Si", 0.5, 0.8333, 0.1703], ["Si", 0.5, 0.3333, 0.1703], ["Si", 0.6667, 0.6667, 0.1703], ["Si", 0.8333, 0.0, 0.1703], ["Si", 0.6667, 0.1667, 0.1703], ["Si", 0.8333, 0.5, 0.1703], ["Si", 0.0, 0.8333, 0.1703], ["Si", 0.0, 0.3333, 0.1703], ["C", 1.0, 0.5, 0.1843], ["C", 0.1667, 0.8333, 0.1843], ["C", 0.0, 0.0, 0.1843], ["C", 0.1667, 0.3333, 0.1843], ["C", 0.3333, 0.6667, 0.1843], ["C", 0.3333, 0.1667, 0.1843], ["C", 0.5, 0.5, 0.1843], ["C", 0.6667, 0.8333, 0.1843], ["C", 0.5, 1.0, 0.1843], ["C", 0.6667, 0.3333, 0.1843], ["C", 0.8333, 0.6667, 0.1843], ["C", 0.8333, 0.1667, 0.1843], ["Si", 1.0, 0.5, 0.227], ["Si", 0.1667, 0.8333, 0.227], ["Si", 0.0, 0.0, 0.227], ["Si", 0.1667, 0.3333, 0.227], ["Si", 0.3333, 0.6667, 0.227], ["Si", 0.3333, 0.1667, 0.227], ["Si", 0.5, 0.5, 0.227], ["Si", 0.6667, 0.8333, 0.227], ["Si", 0.5, 1.0, 0.227], ["Si", 0.6667, 0.3333, 0.227], ["Si", 0.8333, 0.6667, 0.227], ["Si", 0.8333, 0.1667, 0.227], ["C", 0.1667, 0.6667, 0.2412], ["C", 0.3333, 0.0, 0.2412], ["C", 0.1667, 0.1667, 0.2412], ["C", 0.3333, 0.5, 0.2412], ["C", 0.5, 0.8333, 0.2412], ["C", 0.5, 0.3333, 0.2412], ["C", 0.6667, 0.6667, 0.2412], ["C", 0.8333, 0.0, 0.2412], ["C", 0.6667, 0.1667, 0.2412], ["C", 0.8333, 0.5, 0.2412], ["C", 0.0, 0.8333, 0.2412], ["C", 0.0, 0.3333, 0.2412], ["H", 0.1667, 0.6667, 0.2654], ["H", 0.3333, 0.0, 0.2654], ["H", 0.1667, 0.1667, 0.2654], ["H", 0.3333, 0.5, 0.2654], ["H", 0.5, 0.8333, 0.2654], ["H", 0.5, 0.3333, 0.2654], ["H", 0.6667, 0.6667, 0.2654], ["H", 0.8333, 0.0, 0.2654], ["H", 0.6667, 0.1667, 0.2654], ["H", 0.8333, 0.5, 0.2654], ["H", 0.0, 0.8333, 0.2654], ["H", 0.0, 0.3333, 0.2654], ["O", 0.4282, 0.6123, 0.853], ["O", 0.8383, 0.6843, 0.9619], ["Zr", 0.5463, 0.1406, 0.8695], ["O", 0.981, 0.9391, 0.7714], ["O", 0.1718, 0.4583, 0.718], ["O", 0.4903, 0.4925, 0.9642], ["O", 0.2944, 0.2665, 0.9116], ["O", 0.8766, 0.3292, 0.7123], ["O", 0.3367, 0.8282, 0.8155], ["Y", 0.6768, 0.1665, 0.6893], ["O", 0.0132, 0.5033, 0.6568], ["O", 0.1886, 0.7653, 0.7166], ["O", 0.8954, 0.6279, 0.7337], ["O", 0.3387, 0.1816, 0.6546], ["Zr", 0.5901, 0.5882, 0.8701], ["Zr", 0.8285, 0.8306, 0.9353], ["Y", 0.3591, 0.7744, 0.8632], ["O", 0.9682, 0.487, 0.9628], ["O", 0.1638, 0.3632, 0.9632], ["O", 0.593, 0.9823, 0.8581], ["O", 0.5206, 0.392, 0.7719], ["O", 0.134, 0.4003, 0.8132], ["O", 0.1303, 0.616, 0.8559], ["O", 0.3908, 0.6112, 0.7738], ["O", 0.8307, 0.1684, 0.9605], ["Zr", 0.0382, 0.1711, 0.8086], ["O", 0.6461, 0.3246, 0.6563], ["O", 0.7561, 0.3005, 0.8782], ["Y", 0.9064, 0.3562, 0.7606], ["O", 0.3215, 0.7727, 0.9123], ["O", 0.0302, 0.1669, 0.7053], ["O", 0.9308, 0.174, 0.8466], ["O", 0.0585, 0.9356, 0.7155], ["O", 0.0528, 0.7793, 0.8031], ["Y", 0.9795, 0.6611, 0.6865], ["O", 0.019, 0.9873, 0.8327], ["O", 0.3348, 0.1581, 0.9629], ["O", 0.0217, 0.3686, 0.9084], ["Zr", 0.5019, 0.3702, 0.6831], ["Zr", 0.8575, 0.8124, 0.8075], ["Zr", 0.9022, 0.0093, 0.7351], ["Zr", 0.1173, 0.6331, 0.8106], ["O", 0.6567, 0.7922, 0.9044], ["O", 0.7485, 0.9288, 0.8092], ["O", 0.5457, 0.5577, 0.7094], ["O", 0.4584, 0.0461, 0.7095], ["Y", 0.3741, 0.4586, 0.8082], ["O", 0.2775, 0.9854, 0.7695], ["O", 0.991, 0.0012, 0.9621], ["O", 0.3286, 0.9855, 0.8732], ["Y", 0.8042, 0.9564, 0.8641], ["O", 0.2445, 0.2154, 0.8069], ["O", 0.1726, 0.8397, 0.6568], ["O", 0.6706, 0.8325, 0.6548], ["O", 0.6538, 0.3428, 0.9632], ["Y", 0.9707, 0.3821, 0.8587], ["O", 0.6691, 0.2086, 0.7748], ["Zr", 0.284, 0.6322, 0.7407], ["O", 0.9033, 0.4536, 0.8118], ["O", 0.8491, 0.1921, 0.6558], ["Y", 0.3114, 0.9851, 0.928], ["O", 0.1082, 0.608, 0.7652], ["O", 0.4429, 0.7717, 0.7121], ["O", 0.168, 0.8235, 0.9611], ["O", 0.4882, 0.988, 0.9616], ["Y", 0.665, 0.3867, 0.8076], ["Y", 0.5154, 0.8243, 0.9376], ["O", 0.3405, 0.6988, 0.6556], ["Zr", 0.622, 0.775, 0.6972], ["O", 0.1689, 0.3177, 0.6548], ["Y", 0.7878, 0.3074, 0.9308], ["Zr", 0.036, 0.3468, 0.6843], ["Zr", 0.351, 0.863, 0.6838], ["Y", 0.081, 0.1999, 0.9275], ["O", 0.3356, 0.2396, 0.7112], ["O", 0.5266, 0.181, 0.9146], ["O", 0.6335, 0.3685, 0.7175], ["Zr", 0.1571, 0.1025, 0.685], ["O", 0.729, 0.9938, 0.7121], ["O", 0.5068, 0.1528, 0.8252], ["O", 0.5403, 0.4356, 0.8395], ["O", 0.9431, 0.9853, 0.9043], ["O", 0.5123, 0.0049, 0.6541], ["Y", 0.2425, 0.0082, 0.8205], ["Zr", 0.479, 0.346, 0.934], ["O", 0.8336, 0.6668, 0.6557], ["O", 0.6229, 0.5, 0.9064], ["Zr", 0.0878, 0.8248, 0.7527], ["O", 0.9406, 0.172, 0.7676], ["O", 0.3494, 0.6621, 0.9653], ["Zr", 0.6809, 0.5596, 0.7428], ["O", 0.7731, 0.7389, 0.8511], ["O", 0.7554, 0.7838, 0.7319], ["Y", 0.1591, 0.563, 0.9366], ["O", 0.6895, 0.84, 0.9654], ["Y", 0.5797, 0.9985, 0.8039], ["O", 0.5009, 0.5069, 0.6528], ["O", 0.7517, 0.6185, 0.7877], ["O", 0.0119, 0.0008, 0.653], ["Y", 0.4508, 0.1837, 0.7465]]}, "structure_after_r2scan": {"lattice_angstrom": [[9.228, 5.328, 0.0], [-9.228, 5.328, 0.0], [0.0, 0.0, 44.362]], "sites_fractional": [["Si", 0.0024, 0.4999, 0.619], ["Si", 0.1674, 0.8351, 0.6185], ["Si", 0.0009, 0.9995, 0.6165], ["Si", 0.1701, 0.3323, 0.6174], ["Si", 0.3354, 0.6711, 0.6187], ["Si", 0.3347, 0.1689, 0.6168], ["Si", 0.5013, 0.5036, 0.6168], ["Si", 0.6681, 0.8337, 0.6176], ["Si", 0.5034, 0.0002, 0.6169], ["Si", 0.6638, 0.332, 0.6188], ["Si", 0.8322, 0.6668, 0.619], ["Si", 0.8371, 0.1695, 0.6184], ["C", 0.1665, 0.6679, 0.6045], ["C", 0.3347, 0.0007, 0.6042], ["C", 0.1681, 0.1666, 0.6027], ["C", 0.3337, 0.5027, 0.6041], ["C", 0.5019, 0.834, 0.6032], ["C", 0.5009, 0.335, 0.6033], ["C", 0.6688, 0.6682, 0.6033], ["C", 0.8344, 0.0018, 0.604], ["C", 0.6692, 0.1685, 0.6042], ["C", 0.8337, 0.4988, 0.6054], ["C", 0.0004, 0.8319, 0.6039], ["C", 0.0032, 0.335, 0.6041], ["Si", 0.1663, 0.6667, 0.5615], ["Si", 0.3331, 0.9997, 0.5612], ["Si", 0.167, 0.1668, 0.5607], ["Si", 0.3332, 0.5007, 0.5613], ["Si", 0.5003, 0.8331, 0.561], ["Si", 0.5003, 0.3336, 0.5609], ["Si", 0.6673, 0.667, 0.5611], ["Si", 0.8332, 0.0004, 0.5612], ["Si", 0.6673, 0.1671, 0.5613], ["Si", 0.8333, 0.4996, 0.5618], ["Si", 1.0, 0.8325, 0.5612], ["Si", 0.0005, 0.3338, 0.5613], ["C", 0.1667, 0.5, 0.5469], ["C", 0.3333, 0.8333, 0.5469], ["C", 0.1667, 1.0, 0.5469], ["C", 0.3333, 0.3333, 0.5469], ["C", 0.5, 0.6667, 0.5469], ["C", 0.5, 0.1667, 0.5469], ["C", 0.6667, 0.5, 0.5469], ["C", 0.8333, 0.8333, 0.5469], ["C", 0.6667, 1.0, 0.5469], ["C", 0.8333, 0.3333, 0.5469], ["C", 0.0, 0.6667, 0.5469], ["C", 0.0, 0.1667, 0.5469], ["Si", 0.1667, 0.5, 0.5042], ["Si", 0.3333, 0.8333, 0.5042], ["Si", 0.1667, 1.0, 0.5042], ["Si", 0.3333, 0.3333, 0.5042], ["Si", 0.5, 0.6667, 0.5042], ["Si", 0.5, 0.1667, 0.5042], ["Si", 0.6667, 0.5, 0.5042], ["Si", 0.8333, 0.8333, 0.5042], ["Si", 0.6667, 1.0, 0.5042], ["Si", 0.8333, 0.3333, 0.5042], ["Si", 0.0, 0.6667, 0.5042], ["Si", 0.0, 0.1667, 0.5042], ["C", 0.1667, 0.6667, 0.49], ["C", 0.3333, 0.0, 0.49], ["C", 0.1667, 0.1667, 0.49], ["C", 0.3333, 0.5, 0.49], ["C", 0.5, 0.8333, 0.49], ["C", 0.5, 0.3333, 0.49], ["C", 0.6667, 0.6667, 0.49], ["C", 0.8333, 0.0, 0.49], ["C", 0.6667, 0.1667, 0.49], ["C", 0.8333, 0.5, 0.49], ["C", 0.0, 0.8333, 0.49], ["C", 0.0, 0.3333, 0.49], ["Si", 0.1667, 0.6667, 0.4475], ["Si", 0.3333, 0.0, 0.4475], ["Si", 0.1667, 0.1667, 0.4475], ["Si", 0.3333, 0.5, 0.4475], ["Si", 0.5, 0.8333, 0.4475], ["Si", 0.5, 0.3333, 0.4475], ["Si", 0.6667, 0.6667, 0.4475], ["Si", 0.8333, 0.0, 0.4475], ["Si", 0.6667, 0.1667, 0.4475], ["Si", 0.8333, 0.5, 0.4475], ["Si", 0.0, 0.8333, 0.4475], ["Si", 0.0, 0.3333, 0.4475], ["C", 1.0, 0.5, 0.4334], ["C", 0.1667, 0.8333, 0.4334], ["C", 0.0, 0.0, 0.4334], ["C", 0.1667, 0.3333, 0.4334], ["C", 0.3333, 0.6667, 0.4334], ["C", 0.3333, 0.1667, 0.4334], ["C", 0.5, 0.5, 0.4334], ["C", 0.6667, 0.8333, 0.4334], ["C", 0.5, 1.0, 0.4334], ["C", 0.6667, 0.3333, 0.4334], ["C", 0.8333, 0.6667, 0.4334], ["C", 0.8333, 0.1667, 0.4334], ["Si", 1.0, 0.5, 0.3907], ["Si", 0.1667, 0.8333, 0.3907], ["Si", 0.0, 0.0, 0.3907], ["Si", 0.1667, 0.3333, 0.3907], ["Si", 0.3333, 0.6667, 0.3907], ["Si", 0.3333, 0.1667, 0.3907], ["Si", 0.5, 0.5, 0.3907], ["Si", 0.6667, 0.8333, 0.3907], ["Si", 0.5, 1.0, 0.3907], ["Si", 0.6667, 0.3333, 0.3907], ["Si", 0.8333, 0.6667, 0.3907], ["Si", 0.8333, 0.1667, 0.3907], ["C", 0.1667, 0.6667, 0.3765], ["C", 0.3333, 0.0, 0.3765], ["C", 0.1667, 0.1667, 0.3765], ["C", 0.3333, 0.5, 0.3765], ["C", 0.5, 0.8333, 0.3765], ["C", 0.5, 0.3333, 0.3765], ["C", 0.6667, 0.6667, 0.3765], ["C", 0.8333, 0.0, 0.3765], ["C", 0.6667, 0.1667, 0.3765], ["C", 0.8333, 0.5, 0.3765], ["C", 0.0, 0.8333, 0.3765], ["C", 0.0, 0.3333, 0.3765], ["H", 0.1667, 0.6667, 0.3524], ["H", 0.3333, 0.0, 0.3524], ["H", 0.1667, 0.1667, 0.3524], ["H", 0.3333, 0.5, 0.3524], ["H", 0.5, 0.8333, 0.3524], ["H", 0.5, 0.3333, 0.3524], ["H", 0.6667, 0.6667, 0.3524], ["H", 0.8333, 0.0, 0.3524], ["H", 0.6667, 0.1667, 0.3524], ["H", 0.8333, 0.5, 0.3524], ["H", 0.0, 0.8333, 0.3524], ["H", 0.0, 0.3333, 0.3524], ["Si", 0.9911, 0.4951, 0.9996], ["Si", 0.1643, 0.8295, 0.9981], ["Si", 0.999, 0.9997, 0.9999], ["Si", 0.1655, 0.3381, 0.9998], ["Si", 0.3351, 0.6638, 0.0019], ["Si", 0.331, 0.1625, 0.9997], ["Si", 0.4965, 0.497, 0.0004], ["Si", 0.6705, 0.833, 0.0028], ["Si", 0.4964, 0.9979, 0.9991], ["Si", 0.6618, 0.3332, 0.0001], ["Si", 0.8327, 0.6668, 0.9992], ["Si", 0.8306, 0.1648, 0.9981], ["C", 0.1637, 0.6625, 0.013], ["C", 0.3303, 0.9961, 0.0137], ["C", 0.1656, 0.1679, 0.0128], ["C", 0.3324, 0.4982, 0.0153], ["C", 0.5015, 0.834, 0.0142], ["C", 0.496, 0.3303, 0.0144], ["C", 0.6655, 0.6638, 0.0144], ["C", 0.8345, 0.002, 0.0144], ["C", 0.6643, 0.1654, 0.0128], ["C", 0.8296, 0.4997, 0.0139], ["C", 0.9999, 0.8329, 0.0134], ["C", 0.9957, 0.3313, 0.0137], ["Si", 0.1656, 0.6656, 0.0563], ["Si", 0.3328, 0.9992, 0.0563], ["Si", 0.1665, 0.167, 0.0562], ["Si", 0.333, 0.4992, 0.0572], ["Si", 0.5003, 0.8338, 0.057], ["Si", 0.4991, 0.3325, 0.0567], ["Si", 0.6665, 0.6656, 0.0569], ["Si", 0.834, 0.0011, 0.0569], ["Si", 0.6662, 0.1663, 0.0561], ["Si", 0.8327, 0.5001, 0.0566], ["Si", 0.0002, 0.8333, 0.0563], ["Si", 0.9988, 0.3327, 0.0563], ["C", 0.1667, 0.5, 0.0708], ["C", 0.3333, 0.8333, 0.0708], ["C", 0.1667, 1.0, 0.0708], ["C", 0.3333, 0.3333, 0.0708], ["C", 0.5, 0.6667, 0.0708], ["C", 0.5, 0.1667, 0.0708], ["C", 0.6667, 0.5, 0.0708], ["C", 0.8333, 0.8333, 0.0708], ["C", 0.6667, 1.0, 0.0708], ["C", 0.8333, 0.3333, 0.0708], ["C", 0.0, 0.6667, 0.0708], ["C", 0.0, 0.1667, 0.0708], ["Si", 0.1667, 0.5, 0.1135], ["Si", 0.3333, 0.8333, 0.1135], ["Si", 0.1667, 1.0, 0.1135], ["Si", 0.3333, 0.3333, 0.1135], ["Si", 0.5, 0.6667, 0.1135], ["Si", 0.5, 0.1667, 0.1135], ["Si", 0.6667, 0.5, 0.1135], ["Si", 0.8333, 0.8333, 0.1135], ["Si", 0.6667, 1.0, 0.1135], ["Si", 0.8333, 0.3333, 0.1135], ["Si", 0.0, 0.6667, 0.1135], ["Si", 0.0, 0.1667, 0.1135], ["C", 0.1667, 0.6667, 0.1277], ["C", 0.3333, 0.0, 0.1277], ["C", 0.1667, 0.1667, 0.1277], ["C", 0.3333, 0.5, 0.1277], ["C", 0.5, 0.8333, 0.1277], ["C", 0.5, 0.3333, 0.1277], ["C", 0.6667, 0.6667, 0.1277], ["C", 0.8333, 0.0, 0.1277], ["C", 0.6667, 0.1667, 0.1277], ["C", 0.8333, 0.5, 0.1277], ["C", 0.0, 0.8333, 0.1277], ["C", 0.0, 0.3333, 0.1277], ["Si", 0.1667, 0.6667, 0.1703], ["Si", 0.3333, 0.0, 0.1703], ["Si", 0.1667, 0.1667, 0.1703], ["Si", 0.3333, 0.5, 0.1703], ["Si", 0.5, 0.8333, 0.1703], ["Si", 0.5, 0.3333, 0.1703], ["Si", 0.6667, 0.6667, 0.1703], ["Si", 0.8333, 0.0, 0.1703], ["Si", 0.6667, 0.1667, 0.1703], ["Si", 0.8333, 0.5, 0.1703], ["Si", 0.0, 0.8333, 0.1703], ["Si", 0.0, 0.3333, 0.1703], ["C", 1.0, 0.5, 0.1843], ["C", 0.1667, 0.8333, 0.1843], ["C", 0.0, 0.0, 0.1843], ["C", 0.1667, 0.3333, 0.1843], ["C", 0.3333, 0.6667, 0.1843], ["C", 0.3333, 0.1667, 0.1843], ["C", 0.5, 0.5, 0.1843], ["C", 0.6667, 0.8333, 0.1843], ["C", 0.5, 1.0, 0.1843], ["C", 0.6667, 0.3333, 0.1843], ["C", 0.8333, 0.6667, 0.1843], ["C", 0.8333, 0.1667, 0.1843], ["Si", 1.0, 0.5, 0.227], ["Si", 0.1667, 0.8333, 0.227], ["Si", 0.0, 0.0, 0.227], ["Si", 0.1667, 0.3333, 0.227], ["Si", 0.3333, 0.6667, 0.227], ["Si", 0.3333, 0.1667, 0.227], ["Si", 0.5, 0.5, 0.227], ["Si", 0.6667, 0.8333, 0.227], ["Si", 0.5, 1.0, 0.227], ["Si", 0.6667, 0.3333, 0.227], ["Si", 0.8333, 0.6667, 0.227], ["Si", 0.8333, 0.1667, 0.227], ["C", 0.1667, 0.6667, 0.2412], ["C", 0.3333, 0.0, 0.2412], ["C", 0.1667, 0.1667, 0.2412], ["C", 0.3333, 0.5, 0.2412], ["C", 0.5, 0.8333, 0.2412], ["C", 0.5, 0.3333, 0.2412], ["C", 0.6667, 0.6667, 0.2412], ["C", 0.8333, 0.0, 0.2412], ["C", 0.6667, 0.1667, 0.2412], ["C", 0.8333, 0.5, 0.2412], ["C", 0.0, 0.8333, 0.2412], ["C", 0.0, 0.3333, 0.2412], ["H", 0.1667, 0.6667, 0.2654], ["H", 0.3333, 0.0, 0.2654], ["H", 0.1667, 0.1667, 0.2654], ["H", 0.3333, 0.5, 0.2654], ["H", 0.5, 0.8333, 0.2654], ["H", 0.5, 0.3333, 0.2654], ["H", 0.6667, 0.6667, 0.2654], ["H", 0.8333, 0.0, 0.2654], ["H", 0.6667, 0.1667, 0.2654], ["H", 0.8333, 0.5, 0.2654], ["H", 0.0, 0.8333, 0.2654], ["H", 0.0, 0.3333, 0.2654], ["O", 0.429, 0.6045, 0.8536], ["O", 0.8361, 0.6805, 0.9621], ["Zr", 0.5466, 0.1324, 0.8699], ["O", 0.9743, 0.9219, 0.7703], ["O", 0.1559, 0.4423, 0.7199], ["O", 0.4905, 0.4882, 0.9638], ["O", 0.2998, 0.2673, 0.9107], ["O", 0.869, 0.3102, 0.7123], ["O", 0.3365, 0.8215, 0.8159], ["Y", 0.6717, 0.1576, 0.6888], ["O", 0.0097, 0.4979, 0.6572], ["O", 0.1882, 0.753, 0.7166], ["O", 0.8941, 0.6091, 0.7337], ["O", 0.3357, 0.1771, 0.6543], ["Zr", 0.5909, 0.5796, 0.8703], ["Zr", 0.8286, 0.8278, 0.936], ["Y", 0.359, 0.7654, 0.8633], ["O", 0.9721, 0.4849, 0.9622], ["O", 0.1649, 0.3586, 0.963], ["O", 0.593, 0.9736, 0.8591], ["O", 0.5215, 0.3812, 0.7719], ["O", 0.1358, 0.386, 0.8136], ["O", 0.1313, 0.6041, 0.8559], ["O", 0.3877, 0.5978, 0.7736], ["O", 0.8278, 0.1643, 0.9607], ["Zr", 0.039, 0.1621, 0.8075], ["O", 0.6436, 0.3195, 0.6562], ["O", 0.7576, 0.2904, 0.8782], ["Y", 0.9097, 0.3482, 0.7594], ["O", 0.3201, 0.7643, 0.9122], ["O", 0.0301, 0.1527, 0.7047], ["O", 0.9165, 0.1594, 0.8433], ["O", 0.0557, 0.9151, 0.7147], ["O", 0.0509, 0.7705, 0.8039], ["Y", 0.9787, 0.6582, 0.6863], ["O", 0.016, 0.9793, 0.8321], ["O", 0.3324, 0.1548, 0.9625], ["O", 0.0229, 0.3558, 0.908], ["Zr", 0.4972, 0.3607, 0.6827], ["Zr", 0.8536, 0.8006, 0.8072], ["Zr", 0.8972, 0.9957, 0.734], ["Zr", 0.1146, 0.6253, 0.8111], ["O", 0.6572, 0.7831, 0.9046], ["O", 0.7371, 0.9076, 0.8088], ["O", 0.539, 0.5422, 0.7102], ["O", 0.4574, 0.033, 0.7103], ["Y", 0.375, 0.4466, 0.8081], ["O", 0.2739, 0.9724, 0.7694], ["O", 0.9899, 0.9981, 0.9623], ["O", 0.3279, 0.9778, 0.8731], ["Y", 0.806, 0.9467, 0.8639], ["O", 0.2457, 0.203, 0.8061], ["O", 0.173, 0.8388, 0.6569], ["O", 0.6675, 0.8309, 0.6543], ["O", 0.6546, 0.3379, 0.9631], ["Y", 0.9717, 0.369, 0.8583], ["O", 0.6706, 0.2006, 0.7751], ["Zr", 0.2826, 0.6203, 0.7403], ["O", 0.9053, 0.4452, 0.8121], ["O", 0.8464, 0.1863, 0.6556], ["Y", 0.3112, 0.9781, 0.9286], ["O", 0.1111, 0.6032, 0.7657], ["O", 0.4401, 0.7553, 0.7112], ["O", 0.166, 0.8243, 0.9613], ["O", 0.4866, 0.9832, 0.9617], ["Y", 0.6661, 0.3763, 0.8074], ["Y", 0.5152, 0.8213, 0.9373], ["O", 0.3385, 0.6923, 0.6552], ["Zr", 0.6188, 0.7578, 0.6956], ["O", 0.1692, 0.3208, 0.6545], ["Y", 0.7889, 0.303, 0.931], ["Zr", 0.0309, 0.3342, 0.6839], ["Zr", 0.35, 0.852, 0.6835], ["Y", 0.0859, 0.1934, 0.9277], ["O", 0.3319, 0.2263, 0.7111], ["O", 0.527, 0.1728, 0.9148], ["O", 0.6282, 0.3542, 0.7169], ["Zr", 0.1557, 0.0842, 0.685], ["O", 0.7236, 0.9768, 0.7117], ["O", 0.5083, 0.1453, 0.8256], ["O", 0.5422, 0.4293, 0.8391], ["O", 0.9441, 0.9825, 0.9042], ["O", 0.5063, 0.9992, 0.654], ["Y", 0.242, 0.9984, 0.8212], ["Zr", 0.4821, 0.3414, 0.9341], ["O", 0.833, 0.6654, 0.6558], ["O", 0.6271, 0.4889, 0.9058], ["Zr", 0.086, 0.8108, 0.7529], ["O", 0.9396, 0.1601, 0.7668], ["O", 0.3493, 0.6602, 0.9652], ["Zr", 0.6804, 0.5465, 0.7422], ["O", 0.774, 0.7289, 0.8511], ["O", 0.7578, 0.7687, 0.7293], ["Y", 0.1615, 0.5501, 0.9361], ["O", 0.688, 0.8377, 0.9653], ["Y", 0.5806, 0.9905, 0.8047], ["O", 0.5027, 0.5058, 0.6534], ["O", 0.7524, 0.6081, 0.7871], ["O", 0.0113, 0.9991, 0.6528], ["Y", 0.4469, 0.1726, 0.7465]]}, "definitions": "The barrier for holes is the channel's valence edge less the insulator's, and that for electrons is the insulator's conduction edge less the channel's. By our own rule, the glass's valence edge passes over one filled level for every 20 anions, which in oxides usually puts it 0.2 to 0.7 eV under the highest, and with nitrogen can put it further. Its conduction edge passes over up to as many empty levels that are spread over fewer than ten atoms.", "run_times": ["r²SCAN and HSE06 on the channel's crystal (8 atoms): 8 s on 16 vCPUs (Intel Xeon).", "melt, quench and vibrations of the glass with PET-MAD, 6 runs (99 atoms): 1,968 to 2,516 s each on 4 vCPUs (AMD EPYC).", "r²SCAN relaxation of the glass in the DFT code, 6 runs (99 atoms): 97 to 996 s each on 16 vCPUs (AMD EPYC, Intel Xeon).", "levels of the glass in the DFT code, once with HSE06 and twice with dielectric-dependent PBE0, 6 runs (99 atoms): 216 to 471 s each on 16 vCPUs (AMD EPYC, Intel Xeon).", "melt and quench of the insulator on the channel with PET-MAD, 10 runs (268 atoms): 637 to 2,072 s each on 16 vCPUs (AMD EPYC, Intel Xeon).", "r²SCAN relaxation of the stack in the DFT code, 10 runs (364 atoms): 155 to 815 s each on 16 vCPUs (AMD EPYC, Intel Xeon)."]}